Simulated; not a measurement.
{"formula": "RbNa2Ag3Sb2", "space_group": "R-3m", "property": "effective masses", "method": {"name": "r²SCAN+rVV10 without spin–orbit coupling or phonons, as the bare bands' conductivity masses, averaged over each edge's carriers at 300 K", "program": "The DFT code and BoltzTraP2 26.3.1", "known_error": "In our tests against HSE06 with spin–orbit coupling, r²SCAN's mean masses were 8% off for the electrons of 12 semiconductors and 13% off for the holes of nine, which were mostly too light."}, "notes": ["A carrier's mass is the harmonic mean over directions.", "The distance to the next band is the least at one k-point, among the states within 0.1 eV of the edge.", "Spin–orbit coupling on its heavy atoms can change the masses markedly.", "Spin–orbit coupling splits a degenerate valence top, and can make the holes' density-of-states mass lighter.", "Coordinates of k are in the reciprocal axes of the conventional cell.", "The remaining notes are on the crystal's structure and ground state.", "Without spin–orbit coupling, a narrow gap in r²SCAN+rVV10 of a compound of Sb, Te, Hg or Tl can be too wide as well as too narrow.", "With spin–orbit coupling a gap in r²SCAN+rVV10 is usually too narrow, so it needn't be nearer the real one than the gap without."], "structure": {"cell": {"a": 5.804, "c": 22.419}, "sites": [["Rb", "3a", 0, 0, 0], ["Na", "6c", 0, 0, 0.4156], ["Ag", "9d", 0.5, 0, 0.5], ["Sb", "6c", 0, 0, 0.2623]], "relaxed_in": "r²SCAN+rVV10", "starting_structure": "a calculated one, made by putting other elements into a structure from the Materials Project or the Crystallography Open Database and relaxing it with the learned potential PET-OMat"}, "values": {"electron_mass_mₑ": 0.24, "electron_masses_by_direction_mₑ": {"in the ab plane": 0.17, "along c": 2.9}, "electron_density_of_states_mass_mₑ": 0.78, "effective_density_of_conduction_states_at_300_K_per_cm3": 1.7e+19, "conduction_bottom_at": "zone-boundary point k = (0, 0, 1.5)", "distance_to_the_next_conduction_band_eV": 0.4, "hole_mass_mₑ": 0.41, "hole_masses_by_direction_mₑ": {"in the ab plane": 0.33, "along c": 0.77}, "hole_density_of_states_mass_mₑ": 0.7, "effective_density_of_valence_states_at_300_K_per_cm3": 1.5e+19, "valence_top_at": "zone-boundary point k = (0, 0, 1.5)", "distance_to_the_next_valence_band_eV": 0.0}, "ground_state": {"method": "r²SCAN+rVV10", "program": "dft", "energy_above_hull_meV_per_atom": 0, "magnetic_order": "none"}, "notes_on_the_results": {"notes": ["Two bands meet at the valence top, to within 5 meV."]}, "run_times": {"this_property": ["r²SCAN+rVV10 single point with band energies (8 atoms, 108 k-points, bands at 32 k-points): 18 s on 4 vCPUs (Intel Xeon).", "r²SCAN+rVV10 single point with band energies, 5 runs (8 atoms, 108 k-points): from 6 s to 11 s (both of those: bands at 320 k-points) on 16 vCPUs, summing to 42 s.", "BoltzTraP2, band interpolation and Boltzmann transport (8 atoms, 4 bands, 678 irreducible k-points): 17 s on 4 vCPUs (AMD EPYC).", "Together these used 14 vCPU-minutes."]}}